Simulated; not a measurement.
{"formula": "Sr2Mn2OSe2F2", "space_group": "I4/mmm", "property": "magnetic ordering temperature, exchange couplings and magnons", "method": {"name": "r²SCAN fit to collinear orders' energies, with a classical Monte Carlo", "program": "The DFT code and UppASD 6.0.2", "known_error": "On insulators in our tests, it came within a quarter of the measured ordering temperature for 8 of 17, and was mostly too high."}, "notes": ["These values belong to the calculated collinear order, which may well not be the real one, and another order would have others.", "The couplings are from the energies of collinear orders, with the relaxed crystal held. 12 runs were made, in cells of up to 18 atoms. The k-meshes have 32 to 64 points.", "The Curie–Weiss temperature is much rougher than an ordering temperature, and can have the wrong sign where couplings compete.", "A coupling's neighbours are the number of such pairs that an atom of its first site has, on average.", "With the same couplings, quantum spins S would have mean-field and Curie–Weiss temperatures (S + 1)/S times as large as these classical ones.", "For Cr, Mn, Fe and Ni, r²SCAN's couplings are about 1.2 to 2.2 times too strong (judging by Alaei et al., arXiv:2504.15764). Classical spins order too low, which partly hides that in the temperature.", "The remaining notes are on the crystal's structure and ground state.", "r²SCAN can choose the wrong magnetic order, or give one to a crystal that really has none."], "caution": "Some of these results are doubtful; see the notes after them.", "structure": {"cell": {"a": 4.128, "c": 18.972}, "sites": [["Sr", "4e", 0, 0, 0.1767], ["Mn", "4c", 0, 0.5, 0], ["O", "2a", 0, 0, 0], ["Se", "4e", 0, 0, 0.4002], ["F", "4d", 0, 0.5, 0.25]], "relaxed_in": "r²SCAN", "starting_structure": "a calculated one from the Materials Cloud three-dimensional crystals database, as copied in the data set Massive Atomic Diversity"}, "values": {"neel_temperature_K": 131, "mean_field_temperature_K": 475, "curie_weiss_temperature_K": -862, "model_keeps_the_order": true, "magnon_bandwidth_meV": 48, "fastest_magnon_speed_km_per_s": 13, "mean_spins_with_what_they_induce_μB": {"Mn": 5.0}, "chief_couplings": [{"pair": "Mn–Mn", "distance_Å": 2.92, "neighbours": 4, "spins": "opposed", "J_meV": -43.2}, {"pair": "Mn–Mn", "distance_Å": 4.13, "neighbours": 4, "spins": "parallel", "J_meV": -11.4}, {"pair": "Mn–Mn", "distance_Å": 5.84, "neighbours": 4, "spins": "parallel", "J_meV": -1.1}]}, "ground_state": {"method": "r²SCAN", "program": "dft", "energy_above_hull_meV_per_atom": 0, "magnetic_order": "antiferromagnetic"}, "notes_on_the_results": {"notes": ["They are fitted to E = −Σ J e·e over pairs of unit vectors, so a positive J favours parallel spins. There are 5 couplings, out to 9.5 Å, which take in those of longer bonds. Of the couplings, 1 is too small to tell from none, and taken as none. The fit has no separate term for one bond within that reach. The fit misses the energies by 0.41 meV per spin, where those energies span 170 meV per spin.", "All of one atom's couplings add up to: Mn +123 meV. In such a sum each counts as positive where it favours this order. In the model, parallel spins lie 173 meV per spin above this order, with the structure held.", "In the model this order is stable against every small turn, so no spiral, canting or other order lies lower.", "In one direction its order has next to no stiffness, since its layers or chains are hardly coupled or since couplings cancel, and a lone layer or chain of such spins never quite orders. So the Monte Carlo's figure is only an estimate: the temperature at which the order spreads across the finite sample that was simulated, or across one of its layers. Whether and where the real crystal orders would depend on its anisotropy and on quantum fluctuations, which are left out.", "The magnons are from linear spin-wave theory without anisotropy. The long waves' speed in the slowest direction couldn't be settled.", "The remaining notes are on the crystal's structure and ground state.", "Without a U, the gap in r²SCAN of a compound with moments on an open d shell can be several times too narrow."]}, "run_times": {"this_property": ["r²SCAN single point, 12 runs (spin-polarised): from 9 s (9 atoms, 64 k-points) to 30 s (18 atoms, 36 k-points) on 4 vCPUs (AMD EPYC), summing to 3.8 min.", "UppASD, classical Heisenberg Monte Carlo temperature scan with the model's ground state and spin waves (2 spins and 12 couplings per cell, supercells of some thousands of spins): 55 s on 16 vCPUs (AMD EPYC).", "Together these used 30 vCPU-minutes."]}}